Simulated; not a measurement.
{"formula": "La8CoNiRh2", "space_group": "Cmmm", "property": "magnetic ground state among collinear orders", "method": {"name": "r²SCAN", "program": "dft", "known_error": "On metals of V to Ni other than oxides and halides in our tests, it told rightly whether a magnet has a net moment or is an antiferromagnet in 82 of 96, made strong magnets' net moments 14% too large on average, and gave moments to 13 of 22 that have no magnetic order. Its competing phases and elements may have used any of our builds. Put on one zero, their energies agreed within 0.13 meV per atom in nine of ten, but about one magnetic run in fifty ended in another state."}, "notes": ["r²SCAN puts the magnetic metals Cr, Fe and Co too low in energy beside many of their compounds, so one that has been made can seem unstable, most of all where that element is among its competing phases."], "structure": {"cell": {"a": 9.486, "b": 9.805, "c": 8.366}, "sites": [["La", "4i", 0, 0.3069, 0], ["La", "4j", 0, 0.3094, 0.5], ["La", "8o", 0.1844, 0, 0.243], ["Co", "2a", 0, 0, 0], ["Ni", "2d", 0, 0, 0.5], ["Rh", "4l", 0, 0.5, 0.2506]], "relaxed_in": "r²SCAN", "starting_structure": "a calculated one from the Alexandria database"}, "values": {"magnetic_order": "none", "kind_of_order_is_decided_in_this_method": true, "net_moment_μB_per_formula_unit": 0.0}, "ground_state": {"method": "r²SCAN", "program": "dft", "energy_above_hull_meV_per_atom": 66}, "notes_on_the_results": {"notes": ["The crystal's relaxation began in space group P2/m with 12 atoms in the primitive cell, and ended within 0.03 Å of the higher symmetry of space group Cmmm.", "No lower state came from starting with parallel spins."]}}